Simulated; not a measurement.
{"formula": "C15H14N4O4", "space_group": "P-1", "property": "orbital make-up of the electronic states", "method": {"name": "r²SCAN+rVV10, with Löwdin's projections of the states", "program": "our DFT code", "known_error": "In our tests on 61 crystals, our DFT code and VASP agreed within 0.05 eV on a centre and 1 point on a share nine times in ten, but another choice of orbitals often changes a share by 10 to 60% of itself, and typically moves a centre by 0.1 eV, or by 0.3 for an early metal's d and 0.7 for a metal's p."}, "notes": ["Our DFT code projects the states on free atoms' orbitals, made orthogonal by Löwdin's method, and our own script averages over energy, so counts and shares are approximate.", "A shell's centre is the mean energy of the middle 80% of its filled states, over all its element's atoms, and its marks are the means around their 10% and 90% points. Its count includes its share of the bonds, so a formally empty shell has one too.", "Energies are from the valence-band top, and states are counted down to −12 eV. A shell may have gaps between its marks, so its centre is a mean and needn't be a level. Weight in a distant band can pull a mark far out, and the centre too.", "The shares of the highest filled and the lowest empty state are means over any states that are degenerate with them. Those within 0.3 eV can differ, since a flatter band nearby can outweigh that state.", "The rest of the states lies in shells that aren't named, such as most elements' outer s, or in no orbital, as between the atoms."], "caution": "Some of these results are doubtful; see the notes after them.", "structure": {"cell": {"a": 7.555, "b": 9.164, "c": 10.042, "alpha": 97.06, "beta": 93.96, "gamma": 97.71}, "sites": [["C", "2i", 0.0371, 0.2297, 0.2928], ["C", "2i", 0.0284, 0.6394, 0.6634], ["C", "2i", 0.0347, 0.9024, 0.6644], ["C", "2i", 0.1641, 0.6408, 0.5767], ["C", "2i", 0.1712, 0.9038, 0.5781], ["C", "2i", 0.2372, 0.7731, 0.5334], ["C", "2i", 0.3087, 0.6744, 0.3095], ["C", "2i", 0.3242, 0.2906, 0.956], ["C", "2i", 0.3491, 0.7513, 0.9204], ["C", "2i", 0.3837, 0.7715, 0.4371], ["C", "2i", 0.3898, 0.3779, 0.0821], ["C", "2i", 0.419, 0.1848, 0.895], ["C", "2i", 0.4191, 0.8351, 0.0435], ["C", "2i", 0.4428, 0.6481, 0.8596], ["C", "2i", 0.4436, 0.2708, 0.5004], ["H", "2i", 0.0159, -0.0044, 0.3015], ["H", "2i", 0.0248, 0.4647, 0.3037], ["H", "2i", 0.1427, 0.2286, 0.2252], ["H", "2i", 0.1846, 0.6998, 0.2603], ["H", "2i", 0.2128, 0.5378, 0.5419], ["H", "2i", 0.2253, 1.0072, 0.5438], ["H", "2i", 0.1853, 0.5037, 0.1027], ["H", "2i", 0.2219, 0.7697, 0.8742], ["H", "2i", 0.3416, 0.2729, 0.5723], ["H", "2i", 0.3647, 0.1202, 0.8001], ["H", "2i", 0.411, 0.8845, 0.41], ["H", "2i", 0.3909, 0.5836, 0.7644], ["H", "2i", 0.3919, 0.1911, 0.4122], ["H", "2i", 0.4673, 0.3805, 0.4677], ["O", "2i", 0.058, 0.3849, 0.9432], ["O", "2i", 0.1278, 0.2536, 0.7653], ["O", "2i", 0.1676, 0.9501, 0.0557], ["O", "2i", 0.3832, 0.017, 0.2149], ["N", "2i", 0.1606, 0.3099, 0.8834], ["N", "2i", 0.3055, 0.4843, 0.1445], ["N", "2i", 0.3167, 0.9411, 0.1088], ["N", "2i", 0.3858, 0.5659, 0.2617]], "relaxed_in": "r²SCAN+rVV10", "starting_structure": "a measured one from the Crystallography Open Database"}, "values": {"filled_shells": {"C 2p": {"electrons_per_atom": 2.8, "centre_eV": -4.78, "lower_mark_eV": -9.3, "upper_mark_eV": -1.1}, "H 1s": {"electrons_per_atom": 0.7, "centre_eV": -5.62, "lower_mark_eV": -10.1, "upper_mark_eV": -2.6}, "O 2p": {"electrons_per_atom": 4.4, "centre_eV": -3.88, "lower_mark_eV": -8.7, "upper_mark_eV": -1.6}, "N 2p": {"electrons_per_atom": 2.6, "centre_eV": -6.51, "lower_mark_eV": -10.0, "upper_mark_eV": -1.2}}, "shares_within_0.3_eV_of_the_valence_band_top_percent": {"C 2p": 57, "N 2p": 34, "O 2p": 7, "H 1s": 1, "the rest": 1}, "shares_within_0.3_eV_of_the_conduction_band_bottom_percent": {"O 2p": 41, "N 2p": 28, "C 2p": 28, "the rest": 3}, "shares_of_the_highest_filled_state_percent": {"C 2p": 56, "N 2p": 35, "O 2p": 6, "H 1s": 1, "the rest": 1}, "shares_of_the_lowest_empty_state_percent": {"O 2p": 40, "C 2p": 30, "N 2p": 27, "the rest": 3}}, "ground_state": {"method": "r²SCAN+rVV10", "program": "our DFT code", "energy_above_hull_meV_per_atom": 407, "magnetic_order": "none"}, "notes_on_the_results": {"notes": ["What a shell has below the lowest energy that is counted, as in the 2s bands of N, O and F, is left out, so its count can be short. That limit may run through a band here, so the marks and centres of H 1s may depend on it.", "The remaining notes are on the crystal's structure and ground state.", "Its volume ends 8% smaller than in the measured structure from which it began. The calculation leaves out thermal and zero-point expansion.", "In our tests on crystals of molecules, so narrow a gap in r²SCAN+rVV10 was typically 25 to 40% narrower than HSE06's, which may itself be too narrow."]}, "run_times": {"this_property": ["Our DFT code, r²SCAN+rVV10 single point with density of states (74 atoms, 36 k-points, 336-point k-mesh for the density of states): 5.1 min on 16 vCPUs (Intel Xeon)."]}}